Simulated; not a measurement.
{"formula": "Co2RhTa4Se12", "space_group": "C2/m", "property": "plasma frequency and Fermi velocity", "method": {"name": "r²SCAN+rVV10", "program": "The DFT code and BoltzTraP2 26.3.1", "known_error": "In our tests on 28 metals, its plasma frequencies missed the measured ones by 13% in the median and were mostly too high, most of all in the magnets Fe and FeSn, at 1.7 and 2.6 times the measured."}, "notes": ["BoltzTraP2 interpolated the bands from 3310 irreducible k-points. The sums over the Fermi surface are at 300 K, without spin–orbit coupling. The plasma frequency is Drude's, unscreened. All electrons are taken to have one mean free path λ, which isn't calculated. Correlations that make electrons heavier are left out.", "The remaining notes are on the crystal's structure and ground state.", "r²SCAN puts the magnetic metals Cr, Fe and Co too low in energy beside many of their compounds, so this crystal's energy above the hull may be too high."], "caution": "Some of these results are doubtful; see the notes after them.", "structure": {"cell": {"a": 13.209, "b": 3.382, "c": 19.196, "beta": 110.21}, "sites": [["Co", "4i", 0.2308, 0, 0.2832], ["Rh", "2a", 0, 0, 0], ["Ta", "4i", 0.2549, 0, 0.5951], ["Ta", "4i", 0.3775, 0, 0.8528], ["Se", "4i", 0.0362, 0, 0.8846], ["Se", "4i", 0.1312, 0, 0.4493], ["Se", "4i", 0.1925, 0, 0.0719], ["Se", "4i", 0.1863, 0, 0.7643], ["Se", "4i", 0.3813, 0, 0.3948], ["Se", "4i", 0.4, 0, 0.7215]], "relaxed_in": "r²SCAN+rVV10", "starting_structure": "a calculated one from the Open Quantum Materials Database"}, "values": {"plasma_frequency_eV": 1.8, "rms_fermi_velocity_1e5_m_per_s": 4.23, "resistivity_times_mean_free_path_1e-16_ohm_m2": 71.2, "lowest_plasma_frequency_eV": 0.41, "highest_plasma_frequency_eV": 3.06, "resistivity_times_mean_free_path_along_best_axis_1e-16_ohm_m2": 25.5, "resistivity_times_mean_free_path_along_worst_axis_1e-16_ohm_m2": 766}, "ground_state": {"method": "r²SCAN+rVV10", "program": "dft", "energy_above_hull_meV_per_atom": 9, "magnetic_order": "none"}, "notes_on_the_results": {"notes": ["The plasma frequency is 3.06 eV along b, 0.43 at 24° from [101] and 0.41 at 2° from [10−1], with a root mean square of 1.80. On their own k-mesh, these sums have 0.15 states per eV and atom at the Fermi level.", "The resistivity times λ is 25.5 × 10⁻¹⁶ Ω m² along b, 607 at 9° from a and 766 at 9° from the normal to the ab plane, with a harmonic mean of 71.2.", "Its free electrons move almost only along one direction. Such a metal often opens a gap by a Peierls distortion, which needs a larger cell or less symmetry than the relaxation allows."]}, "run_times": {"this_property": ["r²SCAN+rVV10 single point with band energies, 13 runs (19 atoms, 144 k-points): from 23 s (bands at 62 k-points) to 1.9 min (bands at 828 k-points) on 16 vCPUs, summing to 15 min.", "BoltzTraP2, band interpolation and Boltzmann transport, 4 runs (19 atoms): from 3 s (6 bands, 62 irreducible k-points) to 8 s (7 bands, 1,202 irreducible k-points) on 4 vCPUs (AMD EPYC), summing to 17 s.", "BoltzTraP2, band interpolation and Boltzmann transport (19 atoms, 7 bands, 3,310 irreducible k-points): 78 s on 32 vCPUs (AMD EPYC).", "Together these used 4.7 vCPU-hours."]}}